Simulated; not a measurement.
{"formula": "CdSiTeO6", "space_group": "P-31c", "property": "effective masses", "method": {"name": "r²SCAN without spin–orbit coupling or phonons, as the bare bands' conductivity masses, averaged over each edge's carriers at 300 K", "program": "The DFT code and BoltzTraP2 26.3.1", "known_error": "We have no test on bands as narrow as its holes', whose masses depend strongly on the functional, and whose real carriers often hop as small polarons, while in our tests the electrons' masses of 12 semiconductors were 8% off HSE06's."}, "notes": ["A carrier's mass is the harmonic mean over directions.", "The distance to the next band is the least at one k-point, among the states within 0.1 eV of the edge.", "The remaining notes are on the crystal's structure and ground state.", "The gap in r²SCAN is typically 20 to 30% too narrow, by our tests."], "values": {"electron_mass_mₑ": 0.35, "electron_masses_by_direction_mₑ": {"in the ab plane": 0.32, "along c": 0.45}, "electron_density_of_states_mass_mₑ": 0.35, "effective_density_of_conduction_states_at_300_K_per_cm3": 5.2e+18, "conduction_bottom_at": "Γ", "distance_to_the_next_conduction_band_eV": 1.03, "hole_mass_mₑ": 4.0, "hole_masses_by_direction_mₑ": {"in the ab plane": 4.7, "along c": 3.1}, "hole_density_of_states_mass_mₑ": 9.9, "effective_density_of_valence_states_at_300_K_per_cm3": 7.8e+20, "valence_top_at": "M", "distance_to_the_next_valence_band_eV": 0.0}, "structure": {"cell": {"a": 4.927, "c": 9.746}, "sites": [["Cd", "2b", 0, 0, 0], ["Si", "2c", "1/3", "2/3", 0.25], ["Te", "2d", "2/3", "1/3", 0.25], ["O", "12i", 0.0196, 0.3837, 0.145]], "relaxed_in": "r²SCAN", "starting_structure": "a calculated one from the Alexandria database"}, "ground_state": {"method": "r²SCAN", "program": "dft", "energy_above_hull_meV_per_atom": 19, "magnetic_order": "none"}, "run_times": {"this_property": ["r²SCAN single point with band energies, 2 runs (18 atoms, 75 k-points): 10 s (bands at 44 k-points) and 15 s (bands at 49 k-points) on 4 vCPUs (Intel Xeon).", "r²SCAN single point with band energies, 4 runs (18 atoms, 75 k-points): from 9 s (bands at 274 k-points) to 14 s (bands at 320 k-points) on 16 vCPUs, summing to 45 s.", "BoltzTraP2, band interpolation and Boltzmann transport (18 atoms, 9 bands, 584 irreducible k-points): 24 s on 4 vCPUs (AMD EPYC).", "Together these used 15 vCPU-minutes."]}}